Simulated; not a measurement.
{"material": "amorphous SiO₂/largely crystalline HfO₂ with an oxide layer of 75% Al and 25% Ca", "family": "dipole layers between amorphous silica and largely crystalline hafnia", "design": {"dopant": "Ca", "codopant": "Al", "share": 75}, "added_cations_1e14_per_cm2": {"Al": 5.44, "Ca": 1.81}, "method": "Learned potentials made this structure. NEP89 quenched the two films, and PET-MAD relaxed them, and then, with every mass set to 25 u, melted the middle of the stack at 5000 K, held it at 3200 K for 4.5 ps, cooled it to 1400 K in 9 ps and then to 100 K, and relaxed it. r²SCAN at 500 eV (PAW, Γ point, dipole correction) then relaxed it for up to 12 steps, towards 0.12 eV/Å. Atoms tagged 0 stayed where the potentials put them, and those tagged 2 moved as one body. The undoped stacks' and crystalline oxides' values were calculated beforehand in the DFT code, with the same PAW files. A threshold shift is the vacuum step of a blank, which is the same stack with a layer of HfO₂, less this stack's.", "check_against_measurements": "This method missed its check: for six elements, differences between mean shifts were 0.32 V off, where 0.25 was allowed and predicting no change gives 0.44. That supports a large change's direction, and not its size. The other quantities are unchecked. Measured with Al alone, in other stacks: +40 mV for each 10¹⁴/cm² (Suarez-Segovia et al., IEEE Electron Device Letters), and +0.12 V for 0.56 nm of its oxide (Zheng et al., IEEE Transactions on Electron Devices, 2022). No measured shift was compared for Ca.", "limits": "There is no silicon channel, gate metal or fixed charge, and the layer was put at the interface by hand. The potentials have no explicit long-range electrostatics. PET-MAD's energies favour large dipoles more than r²SCAN's do, so it probably exaggerates differences between layers. The slab's free faces can set its gap. The melt's height is fixed by an assumed volume for each oxide, which the added thickness mostly repeats.", "note": "This is one small glass. Its step scatters from glass to glass by 0.6 to 1.2 V, depending on the layer, so only the mean of many is a prediction. A state's shares are as the DFT code divides it among the atoms, and another division would give other shares.", "zero_of_the_shifts": "The blank only adds HfO₂ to HfO₂, which should shift nothing, yet its vacuum step lies 0.26 ± 0.05 V from that of the stack with no layer, for an unknown cause. So the zero of these shifts is unsure by about that much, and those from the blank were mostly more negative than the measured ones. This layer's mean shift is negative from the blank and positive from the stack with no layer, so the calculation doesn't show which way it moves a threshold.", "threshold_shift_of_all_cells_V": {"mean": -0.211, "standard_error": 0.076, "cells": 126, "mean_from_the_stack_with_no_layer": 0.06}, "r2SCAN": {"vacuum_step_hafnia_less_silica_eV": -2.204, "slab_gap_eV": 3.445, "highest_filled_state_shares": {"Si": 0.03, "O": 0.95, "Hf": 0.0, "Ca": 0.02, "Al": 0.0}, "lowest_empty_state_shares": {"Si": 0.0, "O": 0.41, "Hf": 0.58, "Ca": 0.0, "Al": 0.0}, "threshold_shift_V": 0.588, "largest_force_left_eV_per_angstrom": 4.529, "dopants": {"Al": {"effective_coordination_number": 4.48, "oxygen_bond_angstrom": 1.817, "share_of_its_oxygens_on_Si": 0.43, "share_of_its_oxygens_on_Hf": 0.61}, "Ca": {"effective_coordination_number": 4.62, "oxygen_bond_angstrom": 2.36, "share_of_its_oxygens_on_Si": 0.42, "share_of_its_oxygens_on_Hf": 0.58}}, "Si_O_Si_bridges": 41, "oxygens_on_one_Si": 14, "O_O_bonds": 0}, "structure_from_the_learned_potentials": {"cell_angstrom": [10.5, 10.5, 28.0], "elements": "Si O Si O O O O O O Si O O O O Si Si O Si O Si O O O O Si O Si Si O O Si O O Si Si Si O O O Si O Si O O O Si Si Si Si O O O O O O O O O O O Si Si O O Si O O Si O O O O Hf O O O O O O O O O O O Hf Hf Hf O Hf O O O O O Hf Hf O O Hf O Hf O O O Hf O O O O Hf Hf O O Hf O O O O Hf Hf O O Hf Hf O O Hf O O Hf O O O Hf Hf O O O Hf O Hf O Hf O O Ca O Al O O Al O Ca O Al Al Al O O O O Al O", "tags": "1110101011001010111000011000011000001001101011011110011011100010000111001111212221121112122211122121222212112221222121112112111221111221122122221111111111111111111", "positions_angstrom": [[5.248, 9.883, 13.354], [10.209, 1.066, 10.125], [1.429, 8.342, 10.71], [9.895, 1.526, 6.068], [8.084, 4.978, 12.732], [2.95, 8.216, 5.346], [3.884, 9.051, 13.127], [3.954, 6.67, 8.77], [9.524, 2.922, 11.998], [9.871, 1.387, 11.699], [7.539, 0.433, 5.299], [5.524, 9.154, 5.271], [2.883, 6.459, 14.46], [8.316, 4.594, 7.711], [7.448, 10.11, 11.39], [4.426, 3.384, 8.594], [2.572, 4.532, 11.589], [7.219, 4.755, 8.89], [1.992, 2.123, 10.432], [0.412, 2.685, 6.611], [1.203, 8.597, 7.257], [1.874, 0.763, 8.235], [1.94, 2.366, 6.194], [6.944, 6.28, 9.43], [5.908, 6.819, 10.568], [10.326, 4.081, 6.046], [7.068, 9.426, 5.741], [8.041, 10.284, 8.34], [0.317, 2.795, 8.24], [5.349, 8.262, 10.042], [2.696, 5.242, 15.464], [9.375, 7.399, 7.291], [2.1, 6.208, 6.84], [9.219, 7.242, 5.674], [4.06, 9.236, 6.0], [2.875, 1.327, 7.045], [0.491, 0.945, 12.772], [3.12, 4.274, 8.265], [8.546, 5.795, 5.349], [8.933, 4.318, 11.507], [5.93, 10.376, 11.959], [1.636, 7.568, 6.067], [6.405, 6.843, 12.118], [5.764, 4.244, 8.24], [7.929, 4.081, 10.217], [4.196, 4.336, 11.377], [8.265, 1.59, 6.176], [4.073, 8.264, 9.024], [1.374, 5.48, 10.971], [4.508, 3.177, 10.246], [7.453, 10.262, 9.801], [0.289, 7.352, 5.141], [3.415, 0.221, 6.001], [10.311, 5.154, 11.241], [2.786, 8.827, 9.863], [9.588, 9.929, 8.005], [4.74, 5.715, 10.769], [4.783, 0.781, 14.097], [8.463, 0.661, 12.065], [7.849, 1.303, 7.755], [10.303, 8.498, 8.055], [2.657, 5.803, 8.315], [1.45, 5.731, 9.363], [7.112, 9.356, 7.373], [8.732, 4.411, 6.167], [4.313, 8.902, 7.552], [8.168, 8.371, 5.139], [0.991, 1.717, 9.286], [1.242, 9.373, 11.913], [0.199, 8.232, 9.624], [4.19, 2.051, 7.691], [7.878, 3.098, 5.675], [4.137, 9.692, 17.531], [2.25, 8.639, 17.588], [0.861, 6.198, 19.234], [10.294, 0.251, 15.05], [0.776, 4.17, 22.86], [2.875, 5.808, 17.068], [4.278, 4.171, 22.86], [0.777, 9.42, 22.86], [9.529, 1.761, 20.85], [4.199, 0.556, 19.182], [9.762, 5.56, 17.214], [7.778, 9.418, 22.859], [8.125, 9.466, 17.462], [4.618, 4.68, 17.448], [6.146, 7.324, 18.836], [4.279, 9.419, 22.86], [2.659, 7.033, 18.722], [6.028, 9.736, 21.04], [6.026, 1.763, 20.851], [9.529, 9.736, 21.039], [4.289, 8.304, 19.007], [10.04, 8.594, 17.575], [7.959, 7.813, 13.555], [2.527, 8.269, 22.431], [4.274, 6.979, 22.798], [4.358, 5.798, 19.201], [9.529, 3.019, 22.433], [7.833, 3.025, 18.783], [4.278, 5.604, 21.33], [7.78, 4.17, 22.861], [7.78, 6.978, 22.8], [4.279, 1.729, 22.807], [9.508, 6.865, 18.694], [2.528, 4.488, 21.042], [7.963, 8.297, 19.022], [4.332, 8.428, 15.795], [9.529, 4.483, 21.038], [6.028, 3.019, 22.433], [9.529, 8.268, 22.431], [7.622, 0.514, 19.068], [0.778, 6.977, 22.804], [4.279, 0.357, 21.334], [2.522, 7.015, 20.846], [5.483, 0.898, 16.959], [0.779, 1.728, 22.806], [2.478, 0.644, 17.076], [5.69, 2.018, 15.362], [0.864, 9.874, 16.621], [2.53, 1.766, 20.852], [6.105, 8.931, 17.439], [9.496, 1.982, 18.734], [2.528, 3.021, 22.435], [0.755, 0.687, 19.22], [9.365, 0.651, 17.193], [2.43, 1.819, 18.728], [6.029, 4.487, 21.042], [6.029, 7.012, 20.848], [6.112, 1.973, 18.68], [7.728, 5.863, 19.171], [3.962, 4.162, 15.568], [5.896, 6.308, 17.068], [7.779, 0.354, 21.333], [0.778, 5.606, 21.33], [0.778, 3.1, 18.195], [9.744, 8.43, 13.744], [7.778, 1.728, 22.802], [0.78, 0.356, 21.334], [7.882, 8.132, 15.915], [7.78, 5.603, 21.331], [9.531, 7.012, 20.848], [6.028, 8.269, 22.43], [2.529, 9.74, 21.043], [7.974, 8.67, 11.78], [7.795, 4.916, 16.447], [7.512, 1.597, 15.019], [0.23, 4.146, 16.789], [6.352, 8.997, 14.18], [6.661, 6.264, 14.599], [0.394, 9.752, 13.547], [6.124, 3.408, 16.889], [2.662, 0.681, 11.848], [9.439, 3.094, 16.241], [3.12, 8.193, 14.489], [9.181, 1.515, 15.558], [6.075, 7.76, 15.764], [4.136, 3.065, 18.576], [1.316, 4.455, 15.49], [1.672, 9.179, 14.849], [5.117, 4.154, 12.738], [6.382, 5.36, 13.079], [1.682, 6.964, 11.522]]}, "structure_after_r2SCAN": {"cell_angstrom": [10.5, 10.5, 28.0], "elements": "Si O Si O O O O O O Si O O O O Si Si O Si O Si O O O O Si O Si Si O O Si O O Si Si Si O O O Si O Si O O O Si Si Si Si O O O O O O O O O O O Si Si O O Si O O Si O O O O Hf O O O O O O O O O O O Hf Hf Hf O Hf O O O O O Hf Hf O O Hf O Hf O O O Hf O O O O Hf Hf O O Hf O O O O Hf Hf O O Hf Hf O O Hf O O Hf O O O Hf Hf O O O Hf O Hf O Hf O O Ca O Al O O Al O Ca O Al Al Al O O O O Al O", "tags": "1110101011001010111000011000011000001001101011011110011011100010000111001111212221121112122211122121222212112221222121112112111221111221122122221111111111111111111", "positions_angstrom": [[4.987, 10.064, 13.023], [10.144, 1.1, 10.043], [1.404, 8.482, 10.628], [9.895, 1.526, 6.068], [8.04, 4.932, 12.608], [2.95, 8.216, 5.346], [3.644, 9.238, 12.715], [3.954, 6.67, 8.77], [9.834, 3.227, 11.557], [9.58, 1.674, 11.453], [7.539, 0.433, 5.299], [5.524, 9.154, 5.271], [2.422, 6.768, 14.054], [8.316, 4.594, 7.711], [7.413, 10.553, 11.337], [4.426, 3.384, 8.594], [2.638, 4.721, 11.536], [7.197, 4.844, 8.828], [1.947, 2.175, 10.414], [0.412, 2.685, 6.611], [1.203, 8.597, 7.257], [1.874, 0.763, 8.235], [1.94, 2.366, 6.194], [6.894, 6.434, 9.135], [6.113, 7.007, 10.42], [10.326, 4.081, 6.046], [7.068, 9.426, 5.741], [8.041, 10.284, 8.34], [0.317, 2.795, 8.24], [5.31, 8.335, 10.016], [2.216, 5.51, 14.976], [9.375, 7.399, 7.291], [2.1, 6.208, 6.84], [9.219, 7.242, 5.674], [4.06, 9.236, 6.0], [2.875, 1.327, 7.045], [-0.122, 1.064, 12.65], [3.12, 4.274, 8.265], [8.546, 5.795, 5.349], [9.0, 4.546, 11.452], [5.819, 10.544, 11.716], [1.636, 7.568, 6.067], [6.947, 7.123, 11.766], [5.764, 4.244, 8.24], [7.952, 4.377, 10.192], [4.228, 4.355, 11.406], [8.265, 1.59, 6.176], [4.022, 8.293, 9.018], [1.378, 5.679, 10.965], [4.518, 3.245, 10.25], [7.514, 10.247, 9.846], [0.289, 7.352, 5.141], [3.415, 0.221, 6.001], [10.292, 5.555, 11.34], [2.727, 8.921, 9.752], [9.588, 9.929, 8.005], [5.218, 5.716, 11.103], [4.413, 0.972, 13.639], [8.053, 1.5, 11.564], [7.849, 1.303, 7.755], [10.303, 8.498, 8.055], [2.657, 5.803, 8.315], [1.423, 5.733, 9.344], [7.112, 9.356, 7.373], [8.732, 4.411, 6.167], [4.313, 8.902, 7.552], [8.168, 8.371, 5.139], [0.976, 1.708, 9.273], [0.978, 9.518, 11.751], [0.159, 8.189, 9.6], [4.19, 2.051, 7.691], [7.878, 3.098, 5.675], [3.774, 10.004, 16.988], [1.85, 8.933, 17.143], [0.464, 6.446, 18.711], [9.67, 0.244, 14.737], [0.39, 4.446, 22.317], [2.382, 6.041, 16.595], [3.891, 4.446, 22.318], [0.391, 9.695, 22.318], [9.143, 2.037, 20.308], [3.814, 0.835, 18.652], [9.409, 5.785, 16.678], [7.391, 9.694, 22.317], [7.739, 9.702, 17.014], [4.172, 4.938, 16.9], [5.737, 7.604, 18.307], [3.892, 9.695, 22.318], [2.268, 7.308, 18.213], [5.642, 10.012, 20.498], [5.64, 2.039, 20.308], [9.142, 10.012, 20.497], [3.911, 8.582, 18.488], [9.667, 8.858, 17.165], [7.826, 8.016, 13.423], [2.14, 8.544, 21.888], [3.888, 7.254, 22.255], [3.949, 6.066, 18.667], [9.142, 3.295, 21.89], [7.451, 3.245, 18.137], [3.892, 5.88, 20.788], [7.393, 4.445, 22.318], [7.394, 7.253, 22.258], [3.893, 2.005, 22.265], [9.117, 7.108, 18.149], [2.141, 4.764, 20.499], [7.564, 8.561, 18.575], [3.921, 8.679, 15.344], [9.142, 4.759, 20.495], [5.642, 3.294, 21.891], [9.142, 8.544, 21.889], [7.175, 0.738, 18.561], [0.391, 7.253, 22.262], [3.893, 0.633, 20.792], [2.136, 7.29, 20.304], [5.106, 1.218, 16.4], [0.392, 2.004, 22.264], [2.101, 0.93, 16.56], [5.299, 2.385, 14.711], [0.472, 10.134, 16.2], [2.143, 2.042, 20.31], [5.727, 9.208, 16.922], [9.168, 2.284, 18.185], [2.141, 3.296, 21.892], [0.384, 0.974, 18.694], [8.961, 0.925, 16.755], [2.075, 2.12, 18.198], [5.643, 4.762, 20.5], [5.642, 7.288, 20.306], [5.722, 2.261, 18.082], [7.338, 6.104, 18.592], [3.505, 4.479, 15.064], [5.421, 6.564, 16.535], [7.393, 0.63, 20.79], [0.391, 5.882, 20.788], [0.434, 3.392, 17.669], [9.56, 8.342, 13.613], [7.392, 2.003, 22.26], [0.393, 0.632, 20.791], [7.507, 8.122, 15.655], [7.394, 5.879, 20.788], [9.145, 7.287, 20.306], [5.641, 8.545, 21.888], [2.143, 10.016, 20.501], [8.245, 9.514, 12.132], [7.404, 5.177, 16.092], [7.11, 1.994, 14.405], [-0.151, 4.378, 16.23], [6.036, 9.195, 13.898], [6.314, 6.455, 14.104], [-0.166, 9.798, 13.21], [5.684, 3.704, 16.292], [2.19, 0.968, 12.186], [9.137, 3.254, 15.719], [2.719, 8.475, 14.043], [8.718, 1.672, 15.068], [5.661, 7.947, 15.293], [3.797, 3.339, 18.08], [0.891, 4.662, 14.909], [1.304, 9.543, 14.418], [5.124, 3.973, 12.783], [6.369, 5.475, 12.627], [1.875, 7.142, 11.401]]}, "run_times": ["melt and quench of 2 cells with the learned potential PET-MAD, 64 runs (163 atoms): 1,989 to 5,285 s each on 4 vCPUs (AMD EPYC, Intel Xeon).", "r²SCAN relaxation, 127 runs (163 atoms): 100 to 832 s each on 16 vCPUs (AMD EPYC, Intel Xeon).", "HSE06 single point, 4 runs (163 atoms): 403 to 799 s each on 16 vCPUs (AMD EPYC, Intel Xeon)."]}